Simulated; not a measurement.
{"formula": "Y3GaO6", "space_group": "Cmc2_1", "property": "band gap's change with temperature", "method": {"name": "the non-adiabatic theory of Allen, Heine and Cardona, with r²SCAN's electrons and harmonic phonons from displaced atoms in a supercell, and a learned potential's thermal expansion", "program": "VASP 6.6.1, with our DFT code for the Born charges, the electronic permittivity and the expansion's effect on the gap; UPET 0.3.1 for the learned potentials; phonopy 4.13.0 to test the phonons; and our own scripts for the force constants, the longest polar waves, Fröhlich's estimate and the expansion", "known_error": "In our tests on tetrahedral group IV, III–V and II–VI semiconductors, 12 slopes near 300 K were typically 12% off measurement, mostly too gentle, and 15 zero-point shifts 40% off (most against the values in Miglio et al., arXiv:2011.12765), mostly too large in size, but other crystals may err far more: in LiH the method missed nearly all of the gap's measured fall from 0 to 300 K."}, "notes": ["Each shift, and each change of the cell, is from the static crystal, whose atoms are at rest. A band edge's shift is positive upward in energy. The edges' wave vectors are the ground state's, and a real or warm crystal may order its valleys otherwise. Excitons, spin–orbit coupling and the phonons' anharmonicity are left out.", "The thermal expansion is by the quasi-harmonic approximation to first order, in the learned potential PET-OMAD, on a structure that the potential relaxed and DFT didn't. Its strains are put on the cell that is given, and DFT gives their effect on the gap.", "Such potentials' expansions are typically 10 to 20% off measurement, and sometimes far more, and they often err on which axis expands more.", "The phonons were calculated in one supercell, of 80 atoms and with one wave vector for its electrons, and interpolated to a mesh of 12×12×14, with a correction for longer polar waves.", "A broadening of the levels by 20 meV leaves the polar phonons' part of the slope unsure by about 20%, and usually too steep.", "The interpolation has the atoms' dipoles but not their quadrupoles, which overstates the piezoelectric coupling to sound, and can steepen the gap's fall by a few hundredths of a meV/K.", "Fröhlich's binding, αħω, is what the field of the polar phonons alone would give a carrier at its band edge, and is only for comparison. Its mass is the square of the mean of √m over directions and over the edge's bands, a polar phonon's energy from the edge.", "A band edge's k is in the reciprocal vectors of the cell that is given.", "The gap at 300 K is the ground state's gap plus the shift, so it has that gap's error.", "The remaining notes are on the crystal's structure and ground state.", "The gap in r²SCAN is typically 20 to 30% too narrow, by our tests."], "values": {"slope_at_300_K_meV_per_K": -0.91, "zero_point_shift_meV": -541, "shift_at_300_K_meV": -690, "change_from_0_to_300_K_meV": -149, "band_gap_at_300_K_in_r²SCAN_eV": 3.74, "by_vibrations_at_a_fixed_lattice": {"slope_at_300_K_meV_per_K": -0.8, "zero_point_shift_meV": -516, "shift_at_300_K_meV": -644}, "by_thermal_expansion": {"slope_at_300_K_meV_per_K": -0.12, "zero_point_shift_meV": -25, "shift_at_300_K_meV": -46}, "valence_edge_at_a_fixed_lattice": {"at": "the zone-boundary point k = (0, 1, 0)", "slope_at_300_K_meV_per_K": 0.4, "zero_point_shift_meV": 306, "shift_at_300_K_meV": 371}, "conduction_edge_at_a_fixed_lattice": {"at": "Γ", "slope_at_300_K_meV_per_K": -0.4, "zero_point_shift_meV": -210, "shift_at_300_K_meV": -273}, "frohlich_coupling": {"hole": 4.8, "electron": 1.8}, "frohlich_binding_meV": {"hole": 331, "electron": 127}, "frohlich_mass_m_e": {"hole": 3.3, "electron": 0.49}, "mean_electronic_permittivity": 3.8, "mean_static_permittivity": 13.2, "mean_polar_phonon_meV": 69, "mean_phonon_meV": 42, "rms_displacement_along_one_axis_pm": {"O": {"0 K": 5.4, "300 K": 7.6}, "Ga": {"0 K": 3.6, "300 K": 6.6}, "Y": {"0 K": 3.4, "300 K": 6.4}}, "volume_change_in_a_learned_potential_percent": {"0 K": 0.74, "300 K": 1.23}, "axes_change_at_300_K_in_a_learned_potential_percent": {"a": 0.5, "b": 0.41, "c": 0.31}}, "measured": ["Measured: band gap 5.49 eV (powder, UV-visible absorption)."], "structure": {"cell": {"a": 8.845, "b": 11.095, "c": 5.403}, "sites": [["Y", "4a", 0, 0.1023, 0], ["Y", "8b", 0.1933, 0.3946, 0.0467], ["Ga", "4a", 0, 0.3068, 0.5786], ["O", "4a", 0, 0.2849, 0.2421], ["O", "4a", 0, 0.4601, 0.7219], ["O", "8b", 0.1575, 0.2361, 0.7565], ["O", "8b", 0.1604, 0.0167, 0.2742]], "relaxed_in": "r²SCAN", "starting_structure": "a calculated one from the Materials Project"}, "ground_state": {"method": "r²SCAN", "program": "our DFT code", "energy_above_hull_meV_per_atom": 1, "band_gap_eV": 4.43, "magnetic_order": "none"}, "notes_on_the_results": {"notes": ["A second learned potential, PET-MAD, gives its own expansion, likewise of a structure that it relaxed, which moves the gap by −21 meV at 0 K and −35 meV at 300 K, with a slope of −0.082 meV/K.", "Halving that mesh moves the shifts at 0 and 300 K by 20 and 18 meV, and the slope by 0.02 meV/K.", "In VASP's runs for the vibrations, the gap between the wave vectors of the ground state's edges is 4.36 eV before any shift."]}, "run_times": {"this_property": ["Our DFT code, r²SCAN single point, 8 runs (20 atoms): from 8 s (48 k-points) to 47 s (180 k-points) on 4 vCPUs, summing to 4.4 min.", "Our DFT code, r²SCAN DFPT permittivity and Born charges with their ground state (20 atoms, 48 k-points, 96-point k-mesh for the field's response in a reduced basis): 68 s on 16 vCPUs (AMD EPYC).", "The learned potential PET-OMAD, relaxation, and quasi-harmonic phonons in supercells (20-atom unit cell): 3.9 min on 4 vCPUs (Intel Xeon).", "Our DFT code, r²SCAN single point with band energies, 7 runs (20 atoms, 48 k-points): from 23 s (bands at 19 k-points) to 38 s (bands at 31 k-points) on 4 vCPUs (Intel Xeon), summing to 3.5 min.", "The learned potential PET-MAD, relaxation, and quasi-harmonic phonons in supercells (20-atom unit cell): 5.1 min on 4 vCPUs (Intel Xeon)."]}}